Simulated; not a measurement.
{"formula": "Cr3B7O13Br", "space_group": "F-43c", "property": "relaxed structure and formation energy", "method": {"name": "r²SCAN+U (U = 1 eV on Cr)", "program": "dft", "known_error": "On oxides and halides with a U in our tests, it missed measured formation enthalpies by 0.03 eV per atom and volumes by 1% on average. Its competing phases and elements may have used any of our builds. Put on one zero, their energies agreed within 0.13 meV per atom in nine of ten, but about one magnetic run in fifty ended in another state."}, "notes": ["A learned potential took the relaxation's first steps, and DFT finished it. No distortion of lower symmetry was looked for, except any that an order of spins or orbitals brings, so the crystal may be unstable against one.", "The hull is built from a list of measured and predicted phases of these elements, in the same method. Most of those were relaxed by a learned potential and then loosely by DFT, which in a few left the potential's cell as it was.", "The energies of the metals with a U, and of O₂, F₂ and Cl₂, each have a shift that is fitted to measured formation enthalpies.", "A label such as B1 counts that element's sites, in the structure's order.", "Our list of phases has no other structure of this formula, so none was compared.", "In our tests on oxides, the gap in r²SCAN with a U missed measured ones by 0.5 eV on average, and was about as often too wide as too narrow.", "r²SCAN+U can choose the wrong magnetic order, or give one to a crystal that really has none."], "caution": "Some of these results are doubtful; see the notes after them.", "values": {"formation_energy_eV_per_atom": -2.464, "energy_above_hull_meV_per_atom": 0, "band_gap_eV": 2.51, "gap_is_direct": false, "least_direct_gap_eV": 2.55, "density_g_per_cm3": 3.86, "volume_Å3_per_atom": 9.32, "magnetic_order": "antiferromagnetic", "kind_of_order_is_decided_in_this_method": true, "net_moment_μB_per_formula_unit": 0.0, "dimensions_of_bonding": 3, "is_polar": false, "nearest_neighbours_Å": {"B–O": 1.43, "Cr–O": 2.07, "Cr–Br": 3.04}, "neighbours": {"Cr": "4 O at 2.07 Å and 2 Br at 3.04 Å [CrO₄Br₂ octahedron, angles 84 to 96°]", "B1": "4 O at 1.47 Å", "B2": "4 O (3 at 1.43 and 1 at 1.68 Å)", "O1": "4 B at 1.68 Å", "O2": "2 B at 1.43 and 1.47 Å (118° apart) and 1 Cr at 2.07 Å", "Br": "6 Cr at 3.04 Å"}, "shortest_distances_of_other_pairs_Å": {"Cr–B": 3.04}, "lowest_mixture_of_other_formulas": [{"formula": "B2O3", "space_group": "P3_121", "share_of_atoms": 0.556, "formation_energy_eV_per_atom": -2.632, "structure_is_from": "the Materials Project"}, {"formula": "CrBO3", "space_group": "R-3c", "share_of_atoms": 0.347, "formation_energy_eV_per_atom": -2.55, "structure_is_from": "the Materials Project"}, {"formula": "CrBr2", "space_group": "C2/m", "share_of_atoms": 0.062, "formation_energy_eV_per_atom": -0.978, "structure_is_from": "the Materials Project"}, {"formula": "Cr", "share_of_atoms": 0.035}], "energy_above_that_mixture_meV_per_atom": -55}, "measured": ["Measured at an unlisted temperature: a = 12.134 Å (Acta Crystallographica B 48, 30, 1992; COD 2105430). The relaxed volume is 0.2% larger. In the measured cell, the relaxed fractional coordinates put every atom within 0.01 Å of its measured place.", "Measured: volume 9.30 Å³/atom (diffraction)."], "structure": {"cell": {"a": 12.141}, "sites": [["Cr", "24c", 0, 0.25, 0.25], ["B", "24d", 0.25, 0, 0], ["B", "32e", 0.0799, 0.0799, 0.0799], ["O", "8a", 0, 0, 0], ["O", "96h", 0.0191, 0.0963, 0.1797], ["Br", "8b", 0.25, 0.25, 0.25]], "relaxed_in": "r²SCAN+U (U = 1 eV on Cr)", "before_relaxation": {"source": "a measured one from the Crystallography Open Database", "space_group": "F-43c", "cell": {"a": 12.134}, "sites": [["Cr", "24c", 0, 0.25, 0.25], ["B", "24d", 0.25, 0, 0], ["B", "32e", 0.0797, 0.0797, 0.0797], ["O", "8a", 0, 0, 0], ["O", "96h", 0.019, 0.0969, 0.1798], ["Br", "8b", 0.25, 0.25, 0.25]]}}, "notes_on_the_results": {"notes": ["Through its 4 O and 2 Br, Cr shares corners with 10 Cr (Cr–Br–Cr 90 to 180°) and 8 B. Through its 4 O, B1 shares corners with 4 Cr and 4 B (B–O–B 118°). Through its 4 O, B2 shares corners with 3 Cr and 6 B (B–O–B 109 to 118°).", "The formation energy is relative to Cr's fitted energy, α-rhombohedral B, O₂'s fitted energy and solid Br₂.", "The relaxed crystal is itself among the listed phases, one from the Materials Project, and the Materials Project or the COD lists a sample in its space group.", "The lowest calculated mixture of competing phases rests on the fitted energy of Cr, with which that metal's compounds are usually off by 0.1 eV for each of its atoms, and seldom by over 0.3. Alloys and other metal-rich compounds of Cr are left out in r²SCAN+U, and one of them might lower the mixture.", "Occupations of the d shells' natural orbitals, out of 1 for each spin, with U = 1 eV on Cr: Cr, majority 0.99 × 3, 0.96, 0.21 and minority 0.15, 0.08, 0.04 × 2, 0.03.", "The electrons with a U may settle in several states, and this is the lowest that a search found in this cell.", "The band gap is indirect, from L to X. The least direct gap lies at L."]}, "run_times": {"relaxation_and_ground_state": ["The learned potential PET-OMat, first guess at the structure, which DFT may not use (48 atoms): 17 s on 4 vCPUs (AMD EPYC).", "r²SCAN+U single point, 8 runs (spin-polarised): from 12 s (48 atoms, 16 k-points, light settings) to 2.0 min (48 atoms, 5×5×5 k-mesh) on 4 vCPUs, summing to 6.2 min.", "r²SCAN+U search for the lowest filling of the orbitals, 2 runs (48 atoms, 2×2×2 k-mesh, spin-polarised, light settings): 18 to 27 s each on 4 vCPUs.", "r²SCAN+U relaxation (48 atoms, 3×3×3 k-mesh, spin-polarised, 7 steps): 3.8 min on 4 vCPUs (AMD EPYC 7R43).", "r²SCAN+U single point, 7 runs (spin-polarised, light settings): from 12 s (48 atoms, 3×3×3 k-mesh) to 26 s (96 atoms, 16 k-points) on 16 vCPUs (AMD EPYC), summing to 2.1 min.", "r²SCAN+U single point (48 atoms, 3×3×3 k-mesh, spin-polarised, light settings): 28 s on 4 vCPUs (AMD EPYC).", "r²SCAN+U single point with band energies, 2 runs (48 atoms, 5×5×5 k-mesh, spin-polarised): 71 s (bands at 33 k-points) and 94 s (bands at 43 k-points) on 16 vCPUs (AMD EPYC).", "r²SCAN+U single point with band energies (48 atoms, 5×5×5 k-mesh, bands at 15 k-points, spin-polarised): 3.1 min on 4 vCPUs (Intel Xeon 6975P-C).", "Together these used 2.3 vCPU-hours."]}}